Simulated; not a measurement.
{"title": "Dissociative adsorption, on bare TiN(100): CCTBA dissociates at its Co–C bond", "sort": "dissociative adsorption", "process": "Steps of this sort occur in chemical vapour and atomic layer deposition. These molecules and this surface are one of many combinations that were calculated for comparison, and need not be a working process.", "equation": "CCTBA → CO* + C₁₁H₁₀Co₂O₅*", "notation": "A star marks what is bound to the surface.", "surface": "bare TiN(100)", "molecules": ["CCTBA, dicobalt hexacarbonyl tert-butylacetylene"], "series": [{"series": "on several surfaces: CCTBA dissociates at its Co–C bond", "what_changes": "the surface", "here": "bare TiN(100)"}], "method": {"slab": "The slab was cut from the bulk crystal, with 4 atomic layers. The lowest 2 are held at the bulk's places. The cell has r²SCAN+rVV10's own lattice constants. For this record DFT relaxed all but the 52 held atoms of the slab's 104 (Ti₅₂N₅₂), in a periodic cell of 10.77 by 10.77 Å at 90° (1.16 nm²) that is 27.5 Å high.", "dft": "Plane-wave PAW DFT in our DFT code, with a cutoff of 540 eV (around which the plane waves fade out), a 3×3 mesh of k-points centred on Γ, Gaussian smearing of 0.2 eV and a dipole correction. Each gas is one molecule in a box, at the same cutoff. Structures were converged on r²SCAN+rVV10's own forces, to 0.03 eV/Å unless a doubt says otherwise, by our optimiser, in which a learned potential only chooses the next point. Each energy is then a single point with a search for lower electronic states, magnetic ones included. The values in rev-vdW-DF2 and RPBE are such single points on r²SCAN+rVV10's structures, and not those methods' own minima or saddles. RPBE has no dispersion term, so can put a state that dispersion binds, as it does a large adsorbed molecule, far too high.", "search": "Paths were searched with the potential PET-MAD (PET-MAD-S 1.6, learned from r²SCAN without spin), with D3(BJ) added. From 3 choices of reacting atoms it relaxed 190 poses with the bonds half made, tried to climb from 21 of them to saddles, and drove the bonds from 20 other starts, and found 6 paths, repeats included. The choices were of these sorts: with the molecule's Co brought to an N atom bonded to five Ti, and its C to a Ti atom bonded to five N; over one Ti atom; with the molecule's Co brought to a Ti atom bonded to five N, and its C to a Ti atom bonded to five N. A second learned potential made 136 further searches for saddles and relaxed 200 poses of the adsorbed gas. The path that is given began as the second potential's proposal. 5 of the lowest paths were then tried in DFT. The record gives one that runs downhill from the gas if there is one, and otherwise the lowest, preferring those without side reactions. Each saddle has a negative curvature in DFT, and was followed down on both sides. A lower path, or another reaction altogether, may exist. Any barrier between the gas and the path's start wasn't searched for in DFT.", "zero_point_terms": "They are harmonic, from the vibrations of 18 atoms at and around the reacting bonds, with all the others held. Each is for r²SCAN+rVV10's own states, and needn't suit a method whose value is between others. None is given for a value whose free molecule isn't wholly among those atoms.", "warnings": "The optimiser's points go through the program's interface for dynamics, which can warn of a trajectory's energy whenever the search jumps to an unrelated structure. A real change of electronic state at a given structure shows against its single point, and is then listed as a doubt."}, "known_errors": ["This sort of step missed our check against measurements. Against 10 barriers from the gas to the dissociation of H₂, CH₄ and NH₃ on elemental metals, derived from experiments, r²SCAN+rVV10 was off by 0.34 eV on average (55% of their mean size), and too low in 9. Of 24 differences over 0.3 eV between those cases, r²SCAN+rVV10 had the right sign in 24, and was off by 0.26 eV (35%) on average. Most of the references are for a rigid face, where ours relaxes. That of H₂ on Ru is on the way in from the gas, where ours is a later saddle. No precursor was checked.", "In 97 random steps of this kind, searched with one potential, a second search with twice the tries found a path more than 0.1 eV lower, or one with no barrier, in 16, where barriers averaged 0.9 eV. Three slower ones hadn't ended, and neither search can find a mechanism that wasn't among its routes.", "On our structures, mostly of non-metals, VASP's single points repeated 133 of r²SCAN+rVV10's barriers to 0.008 eV on average (1% of their mean size), and 159 reaction energies to 0.012 eV (1%). A finer k-mesh moved such values by under 0.01 eV on average (under 1%), and by 0.17 eV at most.", "Reactions weren't tested so.", "Energies are electronic ones, extrapolated to no smearing, with no zero-point, thermal or entropy terms and no spin–orbit coupling. They hold for this slab and coverage, and the slab's size wasn't varied for this case."], "reacting_bonds": {"site_and_mechanism": "with the molecule's Co brought to an N atom bonded to five Ti, and its C to a Ti atom bonded to five N (as the search began, since a pair that it drew together doesn't meet on the path)", "bonds_to_break": ["Co111–C112"], "pairs_that_the_search_drew_together": ["Co111–N100", "C112–Ti90"]}, "outcome": "One saddle was found on the path.", "values": [{"quantity": "barrier", "definition": "The energy of the saddle less that of the path's start.", "eV": {"r²SCAN+rVV10": 0.88, "rev-vdW-DF2": 0.74, "RPBE": 0.64}, "agreement": "The slab's 2 methods with dispersion span 0.14 eV, or 16% of r²SCAN+rVV10's value.", "zero_point_term_to_add_eV": {"r²SCAN+rVV10": -0.05}}, {"quantity": "saddle's energy from the gas", "definition": "The energy of the saddle less that of the reactants apart. It's negative where the saddle lies below the gas's level.", "eV": {"r²SCAN+rVV10": -1.98, "rev-vdW-DF2": -1.39, "RPBE": 1.19}, "agreement": "The slab's 2 methods with dispersion agree on the sign, and span 0.59 eV, or 30% of r²SCAN+rVV10's value. RPBE, without dispersion, has the opposite sign to r²SCAN+rVV10."}, {"quantity": "reverse barrier", "definition": "The energy of the saddle less that of the path's end.", "eV": {"r²SCAN+rVV10": 0.77, "rev-vdW-DF2": 0.68, "RPBE": 0.77}, "agreement": "The slab's 2 methods with dispersion span 0.09 eV, or 12% of r²SCAN+rVV10's value.", "zero_point_term_to_add_eV": {"r²SCAN+rVV10": -0.05}}, {"quantity": "largest rise", "definition": "Each method's own largest rise from one state to a later one, between the reactants and the products, among the states that it calculated. In r²SCAN+rVV10 it's from the path's start to the saddle.", "eV": {"r²SCAN+rVV10": 0.88, "rev-vdW-DF2": 0.74, "RPBE": 1.19}, "agreement": "The slab's 2 methods with dispersion span 0.14 eV, or 16% of r²SCAN+rVV10's value.", "zero_point_term_to_add_eV": {"r²SCAN+rVV10": -0.05}}, {"quantity": "adsorption energy"}, {"quantity": "reaction energy", "definition": "The energy of the path's end less that of the reactants apart. It's negative where the step releases energy. The product is the minimum in which this path ends, and may not be the lowest.", "eV": {"r²SCAN+rVV10": -2.75, "rev-vdW-DF2": -2.07, "RPBE": 0.42}, "agreement": "The slab's 2 methods with dispersion agree on the sign, and span 0.68 eV, or 25% of r²SCAN+rVV10's value. RPBE, without dispersion, has the opposite sign to r²SCAN+rVV10."}, {"quantity": "reaction energy to the lowest product found", "definition": "The same equation's energy, to the lowest product of a separate search over sites and conformers, which a learned potential proposed and DFT relaxed. No path to that product was calculated. This case's series take this value. Its route or site, before it relaxed: with the molecule's Co brought to a Ti atom bonded to five N, and its C to a Ti atom bonded to five N. In it Ti82 is bonded to N69, N104, N103, N94, N95 and O115; Ti86 is bonded to N73, N99, N95, N94, N93 and C112; Co111 is bonded to C116, C114, C121, C110, C109, Co118 and Ti81; C112 is bonded to O113 and Ti86.", "eV": {"r²SCAN+rVV10": -3.11, "rev-vdW-DF2": -2.44, "RPBE": 0.16}, "agreement": "The slab's 2 methods with dispersion agree on the sign, and span 0.67 eV, or 22% of r²SCAN+rVV10's value. RPBE, without dispersion, has the opposite sign to r²SCAN+rVV10."}], "rate_constants": {"about": "log₁₀ of rates in s⁻¹ over one saddle at one site, by harmonic transition-state theory. Each takes its method's energies, and r²SCAN+rVV10's quantum vibrations of the atoms that the zero-point terms cover, with those under 50 cm⁻¹ raised to that. The spread is that of the methods with dispersion. It isn't the whole error, since tunnelling, other paths, anharmonic motion and the other atoms' entropy are left out. None is given where a barrier is too low for the theory, or from a molecule that the method binds by under 3kT. They haven't been checked against measurements, and aren't rates of growth or etching.", "tables": [{"of": "From the path's start over the saddle. The molecule can desorb instead, so this doesn't rank gases by how readily they react.", "rates": [{"celsius": 100, "log10_per_second": {"r²SCAN+rVV10": 1.8, "rev-vdW-DF2": 3.7, "RPBE": null}, "spread_in_decades": 1.9}, {"celsius": 200, "log10_per_second": {"r²SCAN+rVV10": 4.3, "rev-vdW-DF2": 5.7, "RPBE": null}, "spread_in_decades": 1.4}, {"celsius": 300, "log10_per_second": {"r²SCAN+rVV10": 5.9, "rev-vdW-DF2": 7.1, "RPBE": null}, "spread_in_decades": 1.2}, {"celsius": 400, "log10_per_second": {"r²SCAN+rVV10": 7.0, "rev-vdW-DF2": 8.0, "RPBE": null}, "spread_in_decades": 1.0}]}, {"of": "Backwards from the path's end over the saddle.", "rates": [{"celsius": 100, "log10_per_second": {"r²SCAN+rVV10": 2.6, "rev-vdW-DF2": 3.8, "RPBE": 2.7}, "spread_in_decades": 1.2}, {"celsius": 200, "log10_per_second": {"r²SCAN+rVV10": 4.7, "rev-vdW-DF2": 5.7, "RPBE": 4.8}, "spread_in_decades": 1.0}, {"celsius": 300, "log10_per_second": {"r²SCAN+rVV10": 6.1, "rev-vdW-DF2": 6.9, "RPBE": 6.2}, "spread_in_decades": 0.8}, {"celsius": 400, "log10_per_second": {"r²SCAN+rVV10": 7.1, "rev-vdW-DF2": 7.8, "RPBE": 7.1}, "spread_in_decades": 0.7}]}]}, "notes": ["RPBE's values are less sure, since the program warned of the saddle (density in vacuum)."], "states": {"about": "All of these are r²SCAN+rVV10's, unless a key names another method. An atom's number is its place in the cell, and a bonded neighbour is any atom within about 1.3 times the sum of the covalent radii, which at a saddle can be a mere contact. Energies count from the surface before the step, with any arriving gas far away. An imaginary wavenumber is from DFT's curvature along a direction that the optimiser's model gave, so its size is a lower limit. Stiff vibrations are the harmonic ones above 1300 cm⁻¹, of the atoms around the reacting bonds alone. Where a molecule has no bound empty level, its LUMO is a state of its box. A d band's centre is taken from 10 eV below the Fermi level to 5 eV above. The dipole is the whole cell's, and is positive where its positive end is on top.", "in_order": [{"state": "the surface before the step", "is": "a minimum", "bonded_neighbours_Å": {"Ti90": "N77 2.00, N99 2.12, N100 2.12, N98 2.12, N103 2.12", "N100": "Ti87 2.12, Ti88 2.12, Ti91 2.12, Ti90 2.12, Ti65 2.16"}, "bader_charges_e": {"Ti90": 1.84, "N100": -1.78}, "work_function_eV": 2.79, "d_band_centres_from_the_fermi_level_eV": {"Ti90": 0.6}, "dipole_e_Å": -0.14}, {"state": "the arriving gas", "is": "a molecule of Co₂C₁₂H₁₀O₆", "lengths_Å": {"Co111–C112": 1.78}, "stiff_vibrations_per_cm": [1537, 1620, 1656, 2080, 3228], "bonded_neighbours_Å": {"Co111": "C116 1.75, C112 1.78, C114 1.78, C110 1.94, C109 1.97, Co118 2.45", "C112": "O113 1.14, Co111 1.78"}, "bader_charges_e": {"Co111": 0.66, "C112": 1.01}, "homo_lumo_gap_eV": {"r²SCAN+rVV10": 2.75}}, {"state": "the path's start", "is": "a minimum", "energy_eV": -2.86, "lengths_Å": {"Co111–C112": 1.72, "Co111–N100": 3.53, "C112–Ti90": 2.8}, "stiff_vibrations_per_cm": [1412, 1484, 1668, 1829, 3263], "bonded_neighbours_Å": {"Ti90": "N77 2.05, N98 2.11, N99 2.12, N103 2.13, N100 2.14, O113 2.23", "N100": "Ti65 2.09, Ti87 2.09, Ti88 2.12, Ti91 2.13, Ti90 2.14", "Co111": "C112 1.72, C114 1.72, C116 1.75, C110 2.06, C109 2.13, Ti91 2.91", "C112": "O113 1.18, Co111 1.72"}, "bader_charges_e": {"Ti90": 1.9, "N100": -1.72, "Co111": 0.58, "C112": 0.8, "sum over the atoms from the gas": -1.64}, "work_function_eV": 3.68, "dipole_e_Å": -0.75, "other_bonds_since_the_reactants": "Ti79–O115, Ti81–O122, Ti83–O124, Ti88–O117, Ti90–O113 and Ti91–Co111 formed, and Co111–Co118 parted"}, {"state": "the saddle", "is": "a saddle", "energy_eV": -1.98, "lengths_Å": {"Co111–C112": 2.09, "Co111–N100": 3.48, "C112–Ti90": 2.41}, "imaginary_wavenumber_per_cm": 211, "stiff_vibrations_per_cm": [1455, 1486, 1623, 1793, 3247], "bonded_neighbours_Å": {"Ti90": "N77 2.08, N103 2.11, N98 2.12, N100 2.12, N99 2.14, C112 2.41", "N100": "Ti65 2.09, Ti87 2.10, Ti88 2.10, Ti90 2.12, Ti91 2.14", "Co111": "C114 1.72, C116 1.72, C110 1.98, C109 2.00, C112 2.09, Co118 2.81, Ti91 2.85", "C112": "O113 1.17, Co111 2.09, Ti90 2.41"}, "bader_charges_e": {"Ti90": 1.88, "N100": -1.71, "Co111": 0.58, "C112": 0.78, "sum over the atoms from the gas": -1.52}, "work_function_eV": 3.63, "dipole_e_Å": -0.71, "other_bonds_since_the_reactants": "Ti79–O115, Ti81–O122, Ti83–O124, Ti88–O117 and Ti91–Co111 formed"}, {"state": "the path's end", "is": "a minimum", "energy_eV": -2.75, "lengths_Å": {"Co111–C112": 3.75, "Co111–N100": 3.89, "C112–Ti90": 2.17}, "stiff_vibrations_per_cm": [1432, 1524, 1576, 2047, 3236], "bonded_neighbours_Å": {"Ti90": "N77 2.11, N100 2.11, N103 2.12, N99 2.14, N98 2.14, C112 2.17", "N100": "Ti65 2.06, Ti88 2.09, Ti90 2.11, Ti87 2.12, Ti91 2.15", "Co111": "C114 1.68, C116 1.70, C110 1.90, C109 1.94, Co118 2.67, Ti91 2.92", "C112": "O113 1.14, Ti90 2.17"}, "bader_charges_e": {"Ti90": 1.85, "N100": -1.7, "Co111": 0.51, "C112": 0.98, "sum over the atoms from the gas": -1.69}, "work_function_eV": 3.88, "dipole_e_Å": -0.87, "other_bonds_since_the_reactants": "Ti79–O115, Ti81–O122, Ti83–O124, Ti88–O117 and Ti91–Co111 formed"}]}, "structures": {"about": "Positions in Å of the reacting groups and the atoms that hold them, with the vacuum along +z. The slab is periodic in its plane, so two bonded atoms may be printed a cell apart. The minima and saddles are r²SCAN+rVV10's.", "the path's start": "Ti65 5.40 5.39 10.24; N77 5.80 3.32 10.24; Ti79 9.13 8.30 12.30; Ti81 8.29 1.65 12.31; Ti83 11.60 6.62 12.31; Ti87 3.31 4.97 12.23; Ti88 4.95 7.47 12.32; Ti90 5.79 3.30 12.29; Ti91 7.45 5.80 12.37; N98 6.21 1.23 12.37; N99 3.72 2.90 12.37; N100 5.36 5.39 12.33; N103 7.88 3.73 12.32; C105 6.10 4.59 18.21; C106 7.46 3.93 17.90; C107 8.36 4.04 19.13; C108 7.25 2.46 17.56; C109 8.14 4.70 16.79; C110 8.85 5.76 16.57; Co111 7.26 5.90 15.27; C112 6.51 4.45 14.74; O113 5.89 3.47 14.52; C114 8.29 7.14 14.68; O115 8.98 8.09 14.51; C116 5.81 6.89 15.29; O117 4.98 7.45 14.66; Co118 9.87 4.19 15.67; C119 10.96 3.46 16.86; O120 11.74 2.94 17.52; C121 9.10 2.84 14.93; O122 8.54 1.87 14.54; C123 10.86 5.39 14.93; O124 11.52 6.30 14.56; H125 5.67 4.10 19.08; H126 5.41 4.48 17.37; H127 6.22 5.65 18.41; H128 8.49 5.08 19.44; H129 7.91 3.49 19.96; H130 9.35 3.62 18.94; H131 6.64 2.34 16.66; H132 8.20 1.96 17.40; H133 6.73 1.97 18.38; H134 9.34 6.59 17.04", "the saddle": "Ti65 5.40 5.38 10.24; N77 5.81 3.32 10.26; Ti79 9.12 8.29 12.30; Ti81 8.28 1.64 12.30; Ti83 11.60 6.62 12.30; Ti87 3.31 4.96 12.23; Ti88 4.95 7.46 12.30; Ti90 5.82 3.32 12.34; Ti91 7.45 5.82 12.34; N98 6.21 1.24 12.38; N99 3.72 2.90 12.37; N100 5.36 5.39 12.33; N103 7.89 3.73 12.30; C105 5.98 4.59 18.26; C106 7.35 3.97 17.99; C107 8.26 4.18 19.21; C108 7.20 2.47 17.73; C109 7.96 4.69 16.82; C110 8.73 5.72 16.57; Co111 7.33 5.65 15.18; C112 6.15 4.01 14.63; O113 5.27 3.45 15.16; C114 8.27 6.98 14.64; O115 8.89 7.98 14.54; C116 5.82 6.46 15.03; O117 4.99 7.23 14.71; Co118 9.69 4.19 15.62; C119 10.76 3.45 16.81; O120 11.51 2.92 17.49; C121 8.92 2.80 14.93; O122 8.38 1.83 14.56; C123 10.74 5.36 14.90; O124 11.45 6.25 14.60; H125 5.55 4.13 19.16; H126 5.30 4.42 17.43; H127 6.06 5.66 18.43; H128 8.35 5.25 19.44; H129 7.84 3.67 20.07; H130 9.26 3.79 19.03; H131 6.59 2.27 16.85; H132 8.18 2.00 17.58; H133 6.73 2.00 18.59; H134 9.25 6.55 17.03", "the path's end": "Ti65 5.41 5.38 10.24; N77 5.80 3.32 10.22; Ti79 9.13 8.31 12.29; Ti81 8.28 1.65 12.31; Ti83 11.60 6.63 12.30; Ti87 3.30 4.97 12.23; Ti88 4.97 7.43 12.34; Ti90 5.79 3.32 12.33; Ti91 7.48 5.82 12.40; N98 6.21 1.22 12.36; N99 3.69 2.89 12.36; N100 5.38 5.39 12.30; N103 7.87 3.74 12.34; C105 6.16 4.75 18.27; C106 7.52 4.10 17.99; C107 8.43 4.26 19.21; C108 7.33 2.61 17.71; C109 8.14 4.84 16.82; C110 9.07 5.77 16.69; Co111 7.79 5.99 15.30; C112 5.35 3.27 14.45; O113 4.84 3.17 15.47; C114 8.53 7.42 14.82; O115 9.08 8.43 14.56; C116 6.18 6.35 14.86; O117 5.20 6.97 14.60; Co118 9.77 4.21 15.53; C119 10.85 3.36 16.62; O120 11.61 2.78 17.26; C121 8.89 2.87 14.88; O122 8.33 1.89 14.55; C123 10.79 5.41 14.82; O124 11.48 6.32 14.54; H125 5.70 4.29 19.15; H126 5.49 4.64 17.42; H127 6.28 5.82 18.47; H128 8.54 5.32 19.48; H129 8.01 3.73 20.07; H130 9.42 3.86 19.02; H131 6.74 2.44 16.81; H132 8.29 2.11 17.59; H133 6.81 2.14 18.55; H134 9.73 6.40 17.26"}, "run_times": ["search for the step's paths with the learned potential PET-MAD and D3(BJ) (134 atoms): 5,452 s on 16 vCPUs (AMD EPYC).", "first guesses at the step's saddles with the learned potential PET-MAD and D3(BJ) (134 atoms): 395 s on 16 vCPUs (Intel Xeon).", "searches for saddles and their ends with a learned potential, and not DFT, 3 runs (134 atoms): 28 to 595 s each on one shared H100.", "turning groups about their bonds, with no energies: 3 s on 4 vCPUs (AMD EPYC).", "relaxations with a learned potential, and not DFT, 2 runs (134 atoms): 69 to 85 s each on one shared H100.", "checks of the proposed structures with the learned potential PET-MAD and D3(BJ), 2 runs (134 atoms): 30 to 323 s each on 8 vCPUs (AMD EPYC).", "r²SCAN+rVV10 relaxation in our DFT code, with the learned potential PET-MAD choosing the steps, 7 runs (104 to 134 atoms): 211 to 1,593 s each on 16 vCPUs (AMD EPYC, Intel Xeon).", "r²SCAN+rVV10 single point in our DFT code, with a search for lower electronic states, 10 runs (104 to 134 atoms): 1,053 to 4,618 s each on 16 vCPUs (AMD EPYC, AMD EPYC 9755, Intel Xeon).", "r²SCAN+rVV10 relaxation of a molecule in our DFT code, with the learned potential PET-MAD choosing the steps (30 atoms): 80 s on 16 vCPUs (AMD EPYC).", "r²SCAN+rVV10 single point of a molecule in our DFT code, with a search for lower electronic states (30 atoms): 122 s on 16 vCPUs (AMD EPYC).", "r²SCAN+rVV10 search for saddles and their ends in our DFT code, with the learned potential PET-MAD choosing the steps (134 atoms): 10,919 s on 16 vCPUs (AMD EPYC).", "search for the lowest product with the learned potential PET-MAD and D3(BJ) (134 atoms): 762 s on 16 vCPUs (AMD EPYC).", "rev-vdW-DF2 single point in our DFT code, with a search for lower electronic states, 2 runs (104 to 134 atoms): 471 to 679 s each on 16 vCPUs (AMD EPYC).", "RPBE single point in our DFT code, with a search for lower electronic states, 2 runs (104 to 134 atoms): 508 to 680 s each on 16 vCPUs (AMD EPYC).", "rev-vdW-DF2 single point of a molecule in our DFT code, with a search for lower electronic states (30 atoms): 30 s on 16 vCPUs (AMD EPYC).", "RPBE single point of a molecule in our DFT code, with a search for lower electronic states (30 atoms): 107 s on 16 vCPUs (Intel Xeon).", "rev-vdW-DF2 single points on 3 structures in our DFT code, with a search for lower electronic states (134 atoms): 1,729 s on 16 vCPUs (AMD EPYC).", "RPBE single points on 3 structures in our DFT code, with a search for lower electronic states (134 atoms): 1,335 s on 16 vCPUs (AMD EPYC).", "r²SCAN+rVV10 force constants by finite differences in our DFT code, 5 runs (30 to 134 atoms): 670 to 7,425 s each on 16 vCPUs (AMD EPYC, Intel Xeon)."]}